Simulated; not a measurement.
{"formula": "Ba2Ga4Al", "space_group": "P2_1/m", "property": "plasma frequency and Fermi velocity", "method": {"name": "r²SCAN", "program": "The DFT code and BoltzTraP2 26.3.1", "known_error": "In our tests on 28 metals, its plasma frequencies missed the measured ones by 13% in the median and were mostly too high, most of all in the magnets Fe and FeSn, at 1.7 and 2.6 times the measured."}, "notes": ["BoltzTraP2 interpolated the bands from 3287 irreducible k-points. The sums over the Fermi surface are at 300 K, without spin–orbit coupling. The plasma frequency is Drude's, unscreened. All electrons are taken to have one mean free path λ, which isn't calculated. Correlations that make electrons heavier are left out."], "values": {"plasma_frequency_eV": 2.64, "rms_fermi_velocity_1e5_m_per_s": 4.39, "resistivity_times_mean_free_path_1e-16_ohm_m2": 33.5, "lowest_plasma_frequency_eV": 1.94, "highest_plasma_frequency_eV": 3.27, "resistivity_times_mean_free_path_along_best_axis_1e-16_ohm_m2": 24.2, "resistivity_times_mean_free_path_along_worst_axis_1e-16_ohm_m2": 57.8}, "structure": {"cell": {"a": 6.407, "b": 6.629, "c": 8.955, "beta": 109.1}, "sites": [["Ba", "2e", 0.1123, 0.25, 0.3938], ["Ba", "2e", 0.7486, 0.25, 0.974], ["Ga", "2e", 0.3002, 0.25, 0.0958], ["Ga", "2e", 0.708, 0.25, 0.5881], ["Ga", "4f", 0.4257, 0.5325, 0.689], ["Al", "2e", 0.1714, 0.25, 0.7802]], "relaxed_in": "r²SCAN", "starting_structure": "a calculated one from the Alexandria database"}, "ground_state": {"method": "r²SCAN", "program": "dft", "energy_above_hull_meV_per_atom": 116, "magnetic_order": "none"}, "notes_on_the_results": {"notes": ["The plasma frequency is 3.27 eV along b, 2.55 at 4° from c and 1.94 at 4° from the normal to the bc plane, with a root mean square of 2.64. On their own k-mesh, these sums have 0.36 states per eV and atom at the Fermi level.", "The resistivity times λ is 24.2 × 10⁻¹⁶ Ω m² along b, 32.5 at 9° from c and 57.8 at 9° from the normal to the bc plane, with a harmonic mean of 33.5."]}, "run_times": {"this_property": ["r²SCAN single point with band energies, 10 runs (14 atoms, 150 k-points): from 10 s (bands at 70 k-points) to 79 s (bands at 1,644 k-points) on 16 vCPUs, summing to 6.7 min.", "BoltzTraP2, band interpolation and Boltzmann transport, 4 runs (14 atoms, 6 bands): from 2 s (70 irreducible k-points) to 7 s (1,194 irreducible k-points) on 4 vCPUs (Intel Xeon), summing to 15 s.", "BoltzTraP2, band interpolation and Boltzmann transport (14 atoms, 6 bands, 3,287 irreducible k-points): 28 s on 32 vCPUs (AMD EPYC).", "Together these used 2.1 vCPU-hours."]}}